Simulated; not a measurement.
{"formula": "Sr10O(PO4)6", "space_group": "P3", "property": "Pockels effect", "method": {"name": "r²SCAN perturbation theory for χ⁽²⁾, the Raman tensors, the Born charges and the vibrations at Γ, in a clamped cell at 0 K and at low optical frequency", "program": "The DFT code, with our own scripts for combining those by Veithen, Gonze and Ghosez's formula", "known_error": "In our tests of χ⁽²⁾, from which the electrons' part follows, on 17 crystals with gaps over 1.5 eV in r²SCAN, a main entry was typically 15% from the one measured with infrared light and at worst 3 times it, in NaNO₂, and small entries were far rougher."}, "notes": ["The electrons' response keeps r²SCAN's own gap, which is about 3.3 eV on its k-mesh, though a mesh can miss the band edges. The electrons' part of r doesn't rest on the vibrations, and is given for its own best directions.", "The remaining notes are on the crystal's structure and ground state.", "The gap in r²SCAN is typically 20 to 30% too narrow, by our tests."], "values": {"largest_r_pm_per_V": null, "largest_n3r_pm_per_V": null, "largest_n3r_over_the_permittivity_along_the_field_pm_per_V": null, "largest_electrons_part_pm_per_V": 0.7, "refractive_indices_for_light_polarised": {"across c": 1.666, "along c": 1.667}}, "structure": {"cell": {"a": 9.744, "c": 7.264}, "sites": [["Sr", "1a", 0, 0, 0], ["Sr", "1a", 0, 0, 0.4913], ["Sr", "1b", "1/3", "2/3", 0.0292], ["Sr", "1b", "1/3", "2/3", 0.5213], ["Sr", "3d", 0.4107, 0.3492, 0.7672], ["Sr", "3d", 0.4299, 0.1086, 0.2547], ["P", "3d", 0.027, 0.3039, 0.7613], ["P", "3d", 0.0727, 0.7083, 0.2644], ["O", "1c", "2/3", "1/3", 0.164], ["O", "3d", 0.038, 0.611, 0.0851], ["O", "3d", 0.0954, 0.8799, 0.7281], ["O", "3d", 0.1448, 0.4837, 0.7727], ["O", "3d", 0.1833, 0.1831, 0.254], ["O", "3d", 0.1952, 0.4496, 0.2867], ["O", "3d", 0.3054, 0.0687, 0.94], ["O", "3d", 0.3649, 0.0951, 0.6074], ["O", "3d", 0.4063, 0.4075, 0.4288]], "relaxed_in": "r²SCAN", "starting_structure": "a calculated one from the Materials Project"}, "ground_state": {"method": "r²SCAN", "program": "dft", "energy_above_hull_meV_per_atom": 14, "magnetic_order": "none"}, "notes_on_the_results": {"notes": ["No r is given. A polar vibration, at 17i cm⁻¹, is too near zero to tell whether the crystal would distort, since for such a vibration a real frequency under 24 cm⁻¹ can't be told from an imaginary one. That vibration's kinetic energy is 50% Sr and 46% O."]}, "run_times": {"this_property": ["r²SCAN DFPT Raman tensors and χ⁽²⁾ with their ground state (41 atoms, 12 k-points, further k-points of its own for the field's response): 11 min on 16 vCPUs (Intel Xeon).", "r²SCAN DFPT Γ-point phonons, permittivity and Born charges with their ground state (41 atoms, 18 k-points, further k-points of its own for the field's response): 4.3 min on 16 vCPUs (Intel Xeon).", "Together these used 4.0 vCPU-hours."]}}